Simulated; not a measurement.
{"material": "amorphous SiO₂/largely crystalline HfO₂ with an oxide layer of 75% C and 25% Al", "family": "dipole layers between amorphous silica and largely crystalline hafnia", "design": {"dopant": "C", "codopant": "Al", "share": 25}, "added_cations_1e14_per_cm2": {"Al": 1.81, "C": 5.44}, "method": "Learned potentials made this structure. NEP89 quenched the two films, and PET-MAD relaxed them, and then, with every mass set to 25 u, melted the middle of the stack at 5000 K, held it at 3200 K for 4.5 ps, cooled it to 1400 K in 9 ps and then to 100 K, and relaxed it. r²SCAN at 500 eV (PAW, Γ point, dipole correction) then relaxed it for up to 12 steps, towards 0.12 eV/Å. Atoms tagged 0 stayed where the potentials put them, and those tagged 2 moved as one body. The undoped stacks' and crystalline oxides' values were calculated beforehand in the DFT code, with the same PAW files. A threshold shift is the vacuum step of a blank, which is the same stack with a layer of HfO₂, less this stack's. In trials with C alone, no chain of bonds joined the silica to the hafnia in 12 of 16 cells. The shift of such a cell is that of two separate faces with the oxide between them, and not of a bonded gate stack. About half of the carbon was free CO₂.", "check_against_measurements": "This method missed its check: for six elements, differences between mean shifts were 0.32 V off, where 0.25 was allowed and predicting no change gives 0.44. That supports a large change's direction, and not its size. The other quantities are unchecked. Measured with Al alone, in other stacks: +40 mV for each 10¹⁴/cm² (Suarez-Segovia et al., IEEE Electron Device Letters), and +0.12 V for 0.56 nm of its oxide (Zheng et al., IEEE Transactions on Electron Devices, 2022). No measured shift was compared for C.", "limits": "There is no silicon channel, gate metal or fixed charge, and the layer was put at the interface by hand. The potentials have no explicit long-range electrostatics. PET-MAD's energies favour large dipoles more than r²SCAN's do, so it probably exaggerates differences between layers. The slab's free faces can set its gap. The melt's height is fixed by an assumed volume for each oxide, which the added thickness mostly repeats.", "note": "This is one small glass. Its step scatters from glass to glass by 0.6 to 1.2 V, depending on the layer, so only the mean of many is a prediction. A state's shares are as the DFT code divides it among the atoms, and another division would give other shares.", "zero_of_the_shifts": "The blank only adds HfO₂ to HfO₂, which should shift nothing, yet its vacuum step lies 0.26 ± 0.05 V from that of the stack with no layer, for an unknown cause. So the zero of these shifts is unsure by about that much, and those from the blank were mostly more negative than the measured ones.", "threshold_shift_of_all_cells_V": {"mean": -0.354, "standard_error": 0.119, "cells": 121, "mean_from_the_stack_with_no_layer": -0.088}, "r2SCAN": {"vacuum_step_hafnia_less_silica_eV": -0.758, "slab_gap_eV": 3.95, "highest_filled_state_shares": {"Si": 0.0, "O": 0.95, "Hf": 0.05, "C": 0.0, "Al": 0.0}, "lowest_empty_state_shares": {"Si": 0.0, "O": 0.47, "Hf": 0.03, "C": 0.48, "Al": 0.02}, "threshold_shift_V": -0.638, "largest_force_left_eV_per_angstrom": 1.197, "dopants": {"Al": {"effective_coordination_number": 3.84, "oxygen_bond_angstrom": 1.736, "share_of_its_oxygens_on_Si": 0.25, "share_of_its_oxygens_on_Hf": 0.38}, "C": {"effective_coordination_number": 2.26, "oxygen_bond_angstrom": 1.196, "share_of_its_oxygens_on_Si": 0.0, "share_of_its_oxygens_on_Hf": 0.15}}, "Si_O_Si_bridges": 47, "oxygens_on_one_Si": 2, "O_O_bonds": 0}, "structure_from_the_learned_potentials": {"cell_angstrom": [10.5, 10.5, 30.0], "elements": "Si O O Si O O O O O O O O O O Si O O O O Si O Si O Si O O O Si O O Si O Si Si O O O O O Si O O Si Si Si Si Si O O O O O O Si Si O O O Si Si Si Si O O O O O O Si Si O O O O Hf O O Hf Hf O O Hf O O O O O Hf Hf O O Hf Hf O O Hf O O O O O Hf O O O Hf Hf Hf O O Hf O O O Hf O O O O O O O O Hf O Hf Hf Hf Hf O O O O O O O O Hf Hf Hf Hf O O O O O O O C O O C Al C C O O O O Al O O O C C O O", "tags": "10011111001101001000000010101101100110010001010000011001001111001111100122122122222111111222112121112121222112121222112211221121211122121222111111111111111111111111111", "positions_angstrom": [[5.552, 5.335, 9.992], [6.033, 1.217, 6.42], [3.886, 8.082, 8.736], [3.535, 4.477, 11.871], [1.281, 1.397, 12.062], [0.414, 6.898, 11.872], [10.295, 0.48, 9.877], [5.193, 6.752, 10.736], [4.447, 2.524, 8.146], [1.002, 2.716, 5.383], [8.071, 6.53, 13.985], [7.278, 2.083, 10.95], [8.086, 0.843, 8.106], [1.367, 8.003, 9.774], [3.244, 1.565, 8.676], [6.092, 9.52, 7.952], [3.309, 3.025, 12.568], [9.304, 9.105, 8.155], [6.905, 5.936, 6.148], [1.547, 9.244, 5.987], [5.449, 5.414, 8.399], [9.769, 4.477, 8.616], [0.288, 3.91, 7.515], [2.596, 6.413, 6.11], [6.523, 0.109, 12.498], [10.462, 9.365, 5.708], [7.964, 10.049, 10.353], [6.982, 0.121, 7.122], [4.094, 5.727, 12.822], [7.031, 4.819, 10.278], [2.14, 1.703, 5.998], [10.447, 4.548, 12.435], [4.328, 7.18, 12.058], [4.805, 9.402, 8.923], [7.857, 9.764, 6.054], [9.028, 3.434, 9.664], [2.88, 7.871, 11.82], [8.753, 5.523, 7.925], [1.642, 5.239, 5.512], [2.871, 1.642, 11.811], [5.622, 3.816, 6.247], [9.032, 7.354, 6.091], [8.516, 5.862, 6.361], [7.726, 0.644, 11.546], [4.952, 2.414, 6.596], [0.11, 0.421, 11.502], [9.152, 8.893, 6.519], [4.192, 6.049, 6.09], [2.104, 0.169, 5.446], [2.278, 7.878, 5.405], [9.487, 4.816, 5.5], [2.936, 1.872, 10.211], [0.681, 9.454, 11.888], [5.515, 5.344, 6.763], [2.284, 7.912, 8.487], [5.197, 9.603, 10.466], [2.138, 6.531, 7.665], [2.01, 1.713, 7.634], [8.965, 10.381, 9.108], [1.352, 8.097, 11.37], [0.627, 5.383, 11.269], [7.895, 3.594, 10.879], [3.814, 0.082, 8.514], [1.738, 9.137, 7.59], [2.194, 5.023, 11.186], [9.201, 0.749, 12.271], [4.567, 4.237, 10.654], [3.845, 0.416, 12.301], [5.123, 9.91, 12.047], [0.465, 4.179, 5.925], [3.65, 2.209, 5.648], [5.072, 8.442, 12.797], [7.334, 10.018, 24.551], [2.086, 3.007, 24.568], [7.607, 8.237, 20.405], [2.086, 10.011, 24.556], [4.529, 6.504, 24.617], [2.416, 8.293, 20.44], [5.958, 3.007, 23.076], [9.773, 3.011, 24.614], [7.333, 3.014, 24.544], [0.713, 10.012, 23.084], [9.775, 6.514, 24.608], [1.062, 4.662, 19.043], [6.247, 1.446, 19.038], [8.774, 9.949, 20.725], [3.512, 2.988, 20.834], [4.961, 3.039, 19.417], [7.657, 4.782, 20.431], [2.086, 6.514, 24.566], [4.53, 3.002, 24.612], [0.715, 3.013, 23.093], [2.411, 4.74, 20.527], [6.24, 3.049, 21.0], [10.099, 4.762, 22.799], [4.953, 10.208, 19.047], [2.122, 8.259, 22.604], [8.7, 8.757, 18.442], [6.216, 9.894, 20.698], [6.254, 4.679, 19.01], [7.37, 8.261, 22.599], [10.402, 6.332, 19.178], [10.097, 8.263, 22.793], [0.872, 8.233, 19.01], [2.125, 4.764, 22.611], [8.628, 8.262, 24.181], [3.378, 1.254, 24.189], [7.635, 1.258, 20.454], [3.492, 6.516, 20.761], [7.372, 4.769, 22.595], [2.369, 1.25, 20.469], [4.529, 10.004, 24.615], [0.984, 6.442, 20.906], [9.775, 10.012, 24.607], [8.625, 1.262, 24.178], [7.369, 1.262, 22.593], [0.957, 10.005, 20.932], [3.785, 4.728, 18.963], [10.098, 1.265, 22.794], [4.842, 1.255, 22.793], [3.459, 10.045, 20.636], [9.078, 4.7, 18.914], [4.847, 4.758, 22.802], [3.378, 8.254, 24.19], [6.606, 7.501, 18.706], [4.947, 6.42, 19.312], [8.625, 4.762, 24.181], [10.195, 10.06, 19.275], [5.96, 10.008, 23.082], [0.963, 2.989, 20.965], [8.743, 3.013, 20.755], [9.022, 1.276, 18.937], [2.122, 1.267, 22.605], [4.846, 8.256, 22.799], [0.002, 10.164, 16.798], [7.335, 6.513, 24.56], [0.984, 1.238, 19.005], [0.716, 6.512, 23.09], [5.964, 6.508, 23.087], [3.381, 4.755, 24.195], [10.214, 2.976, 19.344], [6.236, 6.523, 20.957], [3.955, 8.248, 18.965], [2.844, 7.308, 15.683], [7.151, 4.39, 15.529], [9.068, 2.115, 15.176], [5.988, 9.737, 17.427], [7.313, 7.826, 15.674], [8.181, 7.146, 15.071], [1.766, 10.177, 15.299], [3.759, 1.374, 18.853], [10.063, 5.945, 15.906], [9.075, 4.984, 13.388], [9.683, 2.516, 16.061], [3.747, 6.879, 16.249], [7.993, 4.031, 12.451], [9.9, 5.028, 15.049], [0.112, 5.331, 9.743], [10.327, 2.912, 16.948], [7.225, 8.555, 17.433], [0.258, 5.932, 16.909], [9.375, 7.142, 15.742], [4.668, 6.439, 16.815], [0.901, 10.161, 16.054], [6.052, 4.031, 15.405], [4.96, 3.668, 15.302], [8.834, 6.629, 20.479]]}, "structure_after_r2SCAN": {"cell_angstrom": [10.5, 10.5, 30.0], "elements": "Si O O Si O O O O O O O O O O Si O O O O Si O Si O Si O O O Si O O Si O Si Si O O O O O Si O O Si Si Si Si Si O O O O O O Si Si O O O Si Si Si Si O O O O O O Si Si O O O O Hf O O Hf Hf O O Hf O O O O O Hf Hf O O Hf Hf O O Hf O O O O O Hf O O O Hf Hf Hf O O Hf O O O Hf O O O O O O O O Hf O Hf Hf Hf Hf O O O O O O O O Hf Hf Hf Hf O O O O O O O C O O C Al C C O O O O Al O O O C C O O", "tags": "10011111001101001000000010101101100110010001010000011001001111001111100122122122222111111222112121112121222112121222112211221121211122121222111111111111111111111111111", "positions_angstrom": [[5.62, 5.278, 9.993], [6.033, 1.217, 6.42], [3.886, 8.082, 8.736], [3.557, 4.446, 11.799], [1.261, 1.303, 12.055], [0.508, 6.762, 11.923], [10.286, 0.456, 9.865], [5.26, 6.688, 10.754], [4.447, 2.524, 8.146], [1.002, 2.716, 5.383], [8.482, 5.459, 14.012], [7.188, 1.885, 10.681], [8.086, 0.843, 8.106], [1.329, 7.942, 9.757], [3.244, 1.565, 8.676], [6.092, 9.52, 7.952], [3.24, 3.026, 12.535], [9.304, 9.105, 8.155], [6.905, 5.936, 6.148], [1.547, 9.244, 5.987], [5.449, 5.414, 8.399], [9.769, 4.477, 8.616], [0.288, 3.91, 7.515], [2.596, 6.413, 6.11], [6.504, 0.075, 12.47], [10.462, 9.365, 5.708], [7.979, 9.92, 10.325], [6.982, 0.121, 7.122], [4.046, 5.693, 12.784], [7.088, 4.714, 10.318], [2.14, 1.703, 5.998], [10.86, 4.251, 12.361], [4.329, 7.143, 12.03], [4.805, 9.402, 8.923], [7.857, 9.764, 6.054], [9.0, 3.296, 9.436], [2.897, 7.852, 11.736], [8.753, 5.523, 7.925], [1.642, 5.239, 5.512], [2.838, 1.618, 11.8], [5.622, 3.816, 6.247], [9.032, 7.354, 6.091], [8.516, 5.862, 6.361], [7.688, 0.544, 11.472], [4.952, 2.414, 6.596], [0.084, 0.34, 11.483], [9.152, 8.893, 6.519], [4.192, 6.049, 6.09], [2.104, 0.169, 5.446], [2.278, 7.878, 5.405], [9.487, 4.816, 5.5], [2.907, 1.869, 10.204], [0.623, 9.357, 11.862], [5.515, 5.344, 6.763], [2.284, 7.912, 8.487], [5.188, 9.584, 10.467], [2.138, 6.531, 7.665], [2.01, 1.713, 7.634], [8.956, 10.362, 9.098], [1.339, 8.014, 11.359], [0.766, 5.299, 11.236], [7.906, 3.354, 10.654], [3.814, 0.082, 8.514], [1.738, 9.137, 7.59], [2.329, 5.047, 10.941], [9.158, 0.699, 12.212], [4.679, 4.154, 10.681], [3.83, 0.409, 12.292], [5.092, 9.88, 12.048], [0.465, 4.179, 5.925], [3.65, 2.209, 5.648], [5.037, 8.414, 12.788], [7.379, 8.157, 24.441], [2.131, 1.146, 24.459], [7.646, 6.428, 20.325], [2.131, 8.15, 24.446], [4.574, 4.643, 24.508], [2.415, 6.441, 20.336], [6.003, 1.146, 22.967], [9.818, 1.15, 24.505], [7.378, 1.153, 24.435], [0.758, 8.151, 22.975], [9.82, 4.653, 24.498], [1.097, 2.792, 18.946], [6.262, -0.414, 18.948], [8.83, 8.134, 20.679], [3.563, 1.146, 20.705], [4.992, 1.205, 19.271], [7.688, 2.943, 20.315], [2.13, 4.653, 24.457], [4.574, 1.141, 24.502], [0.76, 1.152, 22.984], [2.457, 2.888, 20.421], [6.279, 1.217, 20.865], [10.143, 2.901, 22.689], [4.938, 8.385, 18.987], [2.167, 6.398, 22.495], [8.631, 7.088, 18.384], [6.251, 8.056, 20.608], [6.299, 2.863, 18.879], [7.415, 6.4, 22.49], [10.44, 4.466, 19.075], [10.142, 6.402, 22.683], [0.839, 6.379, 18.905], [2.17, 2.903, 22.502], [8.673, 6.401, 24.072], [3.423, -0.607, 24.08], [7.666, -0.579, 20.357], [3.528, 4.673, 20.684], [7.417, 2.908, 22.486], [2.394, -0.589, 20.362], [4.574, 8.143, 24.505], [1.028, 4.588, 20.795], [9.82, 8.151, 24.498], [8.67, -0.599, 24.069], [7.414, -0.598, 22.483], [1.001, 8.15, 20.819], [3.821, 2.919, 18.855], [10.142, -0.596, 22.685], [4.887, -0.606, 22.684], [3.478, 8.194, 20.543], [9.107, 2.845, 18.797], [4.892, 2.897, 22.692], [3.422, 6.393, 24.081], [6.584, 5.754, 18.631], [4.968, 4.603, 19.239], [8.67, 2.901, 24.072], [10.211, 8.234, 19.188], [6.004, 8.147, 22.972], [1.013, 1.125, 20.856], [8.786, 1.17, 20.652], [9.033, -0.557, 18.826], [2.167, -0.594, 22.495], [4.89, 6.395, 22.69], [0.211, 8.324, 16.599], [7.38, 4.652, 24.451], [1.004, -0.608, 18.892], [0.761, 4.652, 22.98], [6.009, 4.647, 22.978], [3.426, 2.894, 24.085], [10.247, 1.131, 19.242], [6.28, 4.664, 20.849], [3.913, 6.39, 18.863], [2.822, 5.986, 15.89], [7.287, 2.981, 15.997], [8.577, 0.22, 15.397], [5.835, 7.944, 17.303], [7.422, 6.406, 15.717], [8.33, 5.71, 15.229], [2.057, 8.813, 15.274], [3.762, -0.464, 18.748], [10.092, 4.209, 15.921], [9.454, 4.088, 13.255], [9.398, 0.629, 16.097], [3.734, 5.421, 16.28], [8.335, 3.459, 12.2], [9.991, 3.509, 14.868], [0.041, 5.253, 9.808], [10.254, 1.047, 16.78], [7.16, 6.888, 17.419], [0.37, 4.068, 16.847], [9.207, 5.268, 16.13], [4.655, 4.814, 16.637], [1.157, 8.565, 15.952], [6.298, 2.384, 16.186], [5.311, 1.783, 16.343], [8.856, 4.805, 20.328]]}, "run_times": ["melt and quench of 2 cells with the learned potential PET-MAD, 64 runs (167 atoms): 2,160 to 5,905 s each on 4 vCPUs (AMD EPYC, Intel Xeon).", "r²SCAN relaxation, 125 runs (167 atoms): 148 to 845 s each on 16 vCPUs (AMD EPYC, Intel Xeon).", "HSE06 single point, 4 runs (167 atoms): 375 to 515 s each on 16 vCPUs (AMD EPYC)."]}